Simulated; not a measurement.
{"formula": "LaMgGeF", "space_group": "P4/nmm", "property": "band gap", "method": {"name": "HSE06, without phonons or spin–orbit coupling, but for the values that name the coupling", "program": "dft", "known_error": "In our tests on 27 semiconductors to which it gave under 1 eV, HSE06 missed the measured gap by 0.2 eV on average."}, "notes": ["The change that spin–orbit coupling makes to the gap is from HSE06 made self-consistent with it.", "In our tests on 16 gaps under 4 eV, HSE06 with the coupling was 0.2 eV narrower than measured on average, and it can be 1 eV narrower in an ionic crystal."], "structure": {"origin_choice": 2, "cell": {"a": 4.201, "c": 9.117}, "sites": [["La", "2c", 0.25, 0.25, 0.3327], ["Mg", "2a", 0.75, 0.25, 0], ["Ge", "2c", 0.25, 0.25, 0.8087], ["F", "2b", 0.75, 0.25, 0.5]], "relaxed_in": "r²SCAN", "starting_structure": "a calculated one from the Alexandria database"}, "values": {"band_gap_eV": 0.41, "gap_type": "direct", "valence_top_at": "Γ", "conduction_bottom_at": "Γ", "least_direct_gap_eV": 0.41, "band_gap_with_spin_orbit_eV": 0.32, "least_direct_gap_with_spin_orbit_eV": 0.32}, "ground_state": {"method": "r²SCAN", "program": "dft", "energy_above_hull_meV_per_atom": 4, "band_gap_eV": 0.3, "magnetic_order": "none"}, "run_times": {"this_property": ["HSE06 single point with band energies, 6 runs (8 atoms, 147 k-points): from 19 s (bands at 2 k-points) to 26 s (bands at 6 k-points) on 16 vCPUs (AMD EPYC), summing to 2.2 min.", "r²SCAN+SOC single point with band energies (8 atoms, 72 k-points, with a search for the band edges over many further k-points): 10 s on 16 vCPUs (AMD EPYC).", "HSE06+SOC single point (8 atoms, 147 k-points): 3.0 min on 16 vCPUs (AMD EPYC).", "HSE06+SOC single point with band energies, 2 runs (8 atoms, 147 k-points, bands at 5 k-points): 3.0 to 3.8 min each on 16 vCPUs.", "Together these used 3.2 vCPU-hours."]}}